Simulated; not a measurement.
{"formula": "MgGaF5", "space_group": "C222_1", "property": "electric field gradients and quadrupole couplings", "method": {"name": "r²SCAN", "program": "dft", "known_error": "In our tests on 74 crystals, 83 quadrupole couplings of various elements lay typically 10% from the measured ones, and within 25% four times in five, though small ones can be far off."}, "notes": ["The gradients are for atoms at rest. Vzz is the tensor's principal value of largest size. A coupling is the size of eQVzz/h, for the isotope's tabulated quadrupole moment Q (Stone, IAEA, INDC(NDS)-0833, 2021). A site's number counts its element's sites in the structure's order.", "The remaining notes are on the crystal's structure and ground state.", "The gap of a halide in r²SCAN is typically 25 to 35% too narrow, by our tests."], "structure": {"cell": {"a": 4.744, "b": 14.141, "c": 4.575}, "sites": [["Mg", "4b", 0, 0.1887, 0.25], ["Ga", "4b", 0, 0.4083, 0.25], ["F", "4a", 0.6626, 0, 0], ["F", "8c", 0.1716, 0.3026, 0.0338], ["F", "8c", 0.1953, 0.1018, 0.9973]], "relaxed_in": "r²SCAN", "starting_structure": "a calculated one, made by putting other elements into a structure from the Materials Project or the Crystallography Open Database and relaxing it with the learned potential PET-OMat"}, "values": {"sites": {"Mg": {"Vzz_1e21_V_per_m2": -0.69, "asymmetry": 0.73, "isotope": "25Mg", "quadrupole_coupling_size_MHz": 3.33, "highest_NQR_line_MHz": 0.921}, "Ga": {"Vzz_1e21_V_per_m2": -5.95, "asymmetry": 0.24, "Vzz_axis": "towards a neighbouring F", "isotope": "69Ga", "quadrupole_coupling_size_MHz": 24.6, "highest_NQR_line_MHz": 12.4}, "F1": {"Vzz_1e21_V_per_m2": 13.6, "asymmetry": 0.3}, "F2": {"Vzz_1e21_V_per_m2": -7.46, "asymmetry": 0.75}, "F3": {"Vzz_1e21_V_per_m2": 12.0, "asymmetry": 0.12}}}, "ground_state": {"method": "r²SCAN", "program": "dft", "energy_above_hull_meV_per_atom": 17, "magnetic_order": "none"}, "notes_on_the_results": {"notes": ["By Löwdin's projections, Ga's p orbital along the axis of Vzz holds 0.37 electrons, and the two across it 0.37 each on average. These counts move charge from anions to cations, so they compare only between sites with like neighbours, and to about 0.03 electron. In our tests an imbalance of under 0.2 electron followed the gradient poorly."]}, "run_times": {"this_property": ["r²SCAN single point with electric field gradients (14 atoms, 240 k-points): 14 s on 4 vCPUs (AMD EPYC).", "r²SCAN single point (14 atoms, 240 k-points): 18 s on 4 vCPUs (AMD EPYC).", "Together these used 2.1 vCPU-minutes."]}}